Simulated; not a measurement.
{"formula": "TiCu3Ga", "space_group": "Cmcm", "property": "plasma frequency and Fermi velocity", "method": {"name": "r²SCAN", "program": "The DFT code and BoltzTraP2 26.3.1", "known_error": "In our tests on 28 metals, its plasma frequencies missed the measured ones by 13% in the median and were mostly too high, most of all in the magnets Fe and FeSn, at 1.7 and 2.6 times the measured."}, "notes": ["BoltzTraP2 interpolated the bands from 302 irreducible k-points. The sums over the Fermi surface are at 300 K, without spin–orbit coupling. The plasma frequency is Drude's, unscreened. All electrons are taken to have one mean free path λ, which isn't calculated. Correlations that make electrons heavier are left out."], "structure": {"cell": {"a": 4.093, "b": 15.337, "c": 4.122}, "sites": [["Ti", "4c", 0, 0.1483, 0.25], ["Cu", "4c", 0, 0.545, 0.25], ["Cu", "4c", 0, 0.7514, 0.25], ["Cu", "4c", 0, 0.9545, 0.25], ["Ga", "4c", 0, 0.3527, 0.25]], "relaxed_in": "r²SCAN", "starting_structure": "a calculated one from the Alexandria database"}, "values": {"plasma_frequency_eV": 3.89, "rms_fermi_velocity_1e5_m_per_s": 4.47, "resistivity_times_mean_free_path_1e-16_ohm_m2": 15.7, "lowest_plasma_frequency_eV": 3.16, "highest_plasma_frequency_eV": 4.57, "resistivity_times_mean_free_path_along_best_axis_1e-16_ohm_m2": 12.0, "resistivity_times_mean_free_path_along_worst_axis_1e-16_ohm_m2": 21.3}, "ground_state": {"method": "r²SCAN", "program": "dft", "energy_above_hull_meV_per_atom": 41, "magnetic_order": "none"}, "notes_on_the_results": {"notes": ["The plasma frequency is 4.57 eV along c, 3.82 along a and 3.16 along b, with a root mean square of 3.89. On their own k-mesh, these sums have 0.38 states per eV and atom at the Fermi level.", "The resistivity times λ is 12.0 × 10⁻¹⁶ Ω m² along c, 16.5 along a and 21.3 along b, with a harmonic mean of 15.7."]}, "run_times": {"this_property": ["r²SCAN single point with band energies, 3 runs (10 atoms, 384 k-points): from 9 s (bands at 112 k-points) to 18 s (bands at 320 k-points) on 16 vCPUs, summing to 39 s.", "BoltzTraP2, band interpolation and Boltzmann transport, 2 runs (10 atoms, 6 bands): 4 s (112 irreducible k-points) and 5 s (302 irreducible k-points) on 4 vCPUs (AMD EPYC).", "Together these used 11 vCPU-minutes."]}}